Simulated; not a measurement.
{"formula": "Ba8PtAu4", "space_group": "R-3m", "property": "Bader charges", "method": {"name": "r²SCAN, with Bader's analysis of the density", "program": "our DFT code", "known_error": "In our tests on over 100 crystals, our DFT code's and VASP's mean charges of an element differed by 0.01 e in the median, and by about 0.3 e at most, in perchlorates, where our DFT code's match a calculation with all the electrons."}, "notes": ["Sites are numbered by element in the order of the structure's list, and are given only where an element's atoms differ by 0.05 e or more.", "A Bader charge is not an oxidation state: in a salt it's usually smaller, and in an alloy it also counts how the atoms share the space.", "Our own script averages the atoms' charges, and gives any maximum of the density on a bond between two like atoms of a non-metal or metalloid to those atoms.", "Electrons between the atoms, as in an electride, count as an atom's unless the density has a maximum there.", "The values leave out spin–orbit coupling."], "structure": {"cell": {"a": 9.374, "c": 22.762}, "sites": [["Ba", "6c", 0, 0, 0.2438], ["Ba", "18h", 0.1589, 0.8411, 0.0828], ["Pt", "3a", 0, 0, 0], ["Au", "3b", 0, 0, 0.5], ["Au", "9d", 0.5, 0, 0.5]], "relaxed_in": "r²SCAN", "starting_structure": "a calculated one from the Alexandria database"}, "values": {"mean_charges_e": {"Ba": 0.95, "Pt": -1.78, "Au": -1.45}, "charges_of_unlike_sites_e": {"Ba1": 0.68, "Ba2": 1.04, "Au1": -1.32, "Au2": -1.49}, "mean_basin_volumes_Å3": {"Ba": 43.4, "Pt": 45.6, "Au": 46.1}}, "ground_state": {"method": "r²SCAN", "program": "our DFT code", "energy_above_hull_meV_per_atom": 22, "magnetic_order": "none"}, "run_times": {"this_property": ["Our DFT code, r²SCAN single point with Bader charges (13 atoms, 196 k-points): 15 s on 16 vCPUs (AMD EPYC)."]}}